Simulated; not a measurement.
{"formula": "CaPd8Al4", "space_group": "I4/mmm", "property": "optical response and colour of a metal", "method": {"name": "r²SCAN", "program": "dft", "known_error": "In our tests on 21 metals, its reflectance near 633 nm missed the measured one by 4 percentage points in the median, but by 19 to 28 in copper, TiN and AuAl₂, and in an earlier test by 38 in VN."}, "notes": ["The spectrum is that of independent particles, without local fields or spin–orbit coupling. The free electrons' damping isn't calculated, but taken as 0.1 eV. The transitions between bands are smeared by 0.1 eV, and their lifetimes, which would smooth peaks and dips, are left out.", "A reflectance is a flat surface's at normal incidence, and the colour is that of its mirror reflection in daylight. They and ε are means over polarisations. The film is free-standing and has that mean ε, and the sunlight is AM1.5G. The sphere is far smaller than the wavelength, and a value for a range is a mean over photon energy.", "The lowest plasmon is taken as the first energy at which ε₁ rises through zero with an ε₂ under 2, or under 5 if that zero is sharp."], "structure": {"cell": {"a": 8.742, "c": 5.332}, "sites": [["Ca", "2a", 0, 0, 0], ["Pd", "8i", 0.3386, 0, 0], ["Pd", "8j", 0.2769, 0.5, 0], ["Al", "8f", 0.25, 0.25, 0.25]], "relaxed_in": "r²SCAN", "starting_structure": "a calculated one from the Alexandria database"}, "values": {"unscreened_plasma_energy_of_free_electrons_eV": 4.52, "least_unscreened_plasma_energy_over_polarisations_eV": 4.43, "polarisation_of_plasmon_and_onset": "none, as they are those of the mean ε", "lowest_plasmon_eV": null, "interband_onset_eV": null, "reflectance_percent": {"450 nm": 53, "550 nm": 54, "633 nm": 61, "650 nm": 63}, "permittivity_at_633_nm": {"ε1": -7.7, "ε2": 14}, "interband_ε2": {"0.5 eV": 93, "0.75 eV": 54, "1 eV": 38, "1.25 eV": 29, "1.5 eV": 22, "2 eV": 13, "3 eV": 11, "5 eV": 4.7}, "plasmonic_quality_−ε1/ε2_at_633_nm": 0.56, "colour_CIELAB": {"L*": 79, "a*": 4, "b*": 2, "C*": 4}, "sunlight_absorbed_by_an_opaque_piece_percent": 35, "daylight_through_a_10_nm_film_percent": 31, "width_of_hyperbolic_range_eV": 0.0, "absorption_of_a_small_sphere_in_water_um2_per_um3": {"400 to 700 nm": 20, "700 to 1350 nm": 4.8}, "mean_interband_ε2_from_800_to_2500_nm": 43}, "ground_state": {"method": "r²SCAN", "program": "dft", "energy_above_hull_meV_per_atom": 61, "magnetic_order": "none"}, "notes_on_the_results": {"notes": ["The free electrons' plasma energy is 4.52 eV (4.4 across c and 4.7 along c). The mean ε₁ first rises through zero at 6.47 eV, but with an ε₂ of 3.1 that is too damped to count as a plasmon. With such a loss a zero counts only if its width is under a fifth of its energy, and this one's width is 4.06 eV. The mean ε has no plasmon up to 24 eV.", "The mean ε₂ of the transitions between bands is already over 1 at 0.3 eV, the lowest energy that is looked at, so no onset is given.", "At 633 nm, depending on the polarisation, it reflects 64% across c and 56% along c, a contrast of 8 points.", "The absorption of a small sphere of it in water has no strong, clear peak between 0.5 and 5 eV, but rises to 93 μm² per μm³ by 5 eV. The sphere's plasmon needs ε₁ near −3.5 and a small ε₂.", "From 5.64 eV to 6.27 eV, ε₁ is negative for one polarisation and positive for another. But to count as hyperbolic it has to be larger in size than ε₂ in both, and no such range is 0.05 eV wide. Within that stretch it comes nearest at 6.08 eV, where ε is −0.54 + 3.2i across c and 0.41 + 4.2i along c."]}, "run_times": {"this_property": ["r²SCAN single point with independent-particle optics (13 atoms, 320 k-points, 80-point k-mesh for the optics, 192 bands, k·p interpolation between the k-points): 2.6 min on 4 vCPUs (Intel Xeon)."]}}